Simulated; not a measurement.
{"formula": "Au3Zn", "space_group": "I4_1/acd", "property": "electric field gradients and quadrupole couplings", "method": {"name": "r²SCAN", "program": "dft", "known_error": "These runs use's own PAW data, which differ from the ground state's."}, "notes": ["The gradients are for atoms at rest. Vzz is the tensor's principal value of largest size. A coupling is the size of eQVzz/h, for the isotope's tabulated quadrupole moment Q (Stone, IAEA, INDC(NDS)-0833, 2021). A site's number counts its element's sites in the structure's order.", "Spin–orbit coupling is left out, which can move the gradients at and beside Au. In our tests it moved some heavy elements' by next to nothing, and Bi's in Bi₂Se₃ by over half."], "caution": "Some of these results are doubtful; see the notes after them.", "structure": {"origin_choice": 2, "cell": {"a": 5.67, "c": 33.104}, "sites": [["Au", "16d", 0, 0.25, 0.3155], ["Au", "16e", 0.2488, 0, 0.25], ["Au", "16f", 0.18, 0.43, 0.125], ["Zn", "16d", 0, 0.25, 0.0565]], "relaxed_in": "r²SCAN", "starting_structure": "a measured one from the Crystallography Open Database"}, "values": {"sites": {"Au1": {"Vzz_1e21_V_per_m2": -8.82, "asymmetry": 0.06, "Vzz_axis": "along c", "isotope": "197Au", "quadrupole_coupling_size_MHz": 117, "highest_NQR_line_MHz": 58.4}, "Au2": {"Vzz_1e21_V_per_m2": 4.29, "asymmetry": 0.0, "Vzz_axis": "at 44° to its shortest bond (to Zn)", "isotope": "197Au", "quadrupole_coupling_size_MHz": 56.8, "highest_NQR_line_MHz": 28.4}, "Au3": {"Vzz_1e21_V_per_m2": 7.9, "asymmetry": 0.75, "Vzz_axis": "along c", "isotope": "197Au", "quadrupole_coupling_size_MHz": 105, "highest_NQR_line_MHz": 57.0}, "Zn": {"Vzz_1e21_V_per_m2": 1.8, "asymmetry": 0.53, "isotope": "67Zn", "quadrupole_coupling_size_MHz": 5.32, "highest_NQR_line_MHz": 1.52}}}, "ground_state": {"method": "r²SCAN", "program": "dft", "energy_above_hull_meV_per_atom": 0, "magnetic_order": "none"}, "notes_on_the_results": {"notes": ["At Au2, a coarser mesh of k-points changes the gradient by 5%.", "At Au3, a coarser mesh of k-points changes the gradient by 7%.", "By Löwdin's projections in the DFT code, Au1's d orbitals hold 9.78 electrons, and dxy + dx²−y² − (dxz + dyz)/2 − dz² is +0.01, with z along the axis of Vzz; Au2's d orbitals hold 9.77 electrons, and dxy + dx²−y² − (dxz + dyz)/2 − dz² is −0.01, with z along the axis of Vzz; Au3's d orbitals hold 9.76 electrons, and dxy + dx²−y² − (dxz + dyz)/2 − dz² is +0.01, with z along the axis of Vzz. These counts move charge from anions to cations, so they compare only between sites with like neighbours, and to about 0.03 electron. A positive imbalance makes Vzz more positive, but uneven p orbitals, which aren't counted, often outweigh it.", "The gradient at Au1, Au2 and Au3 is less sure than the known error says. Those of linear gold(I) were 11 to 38% too small, and those of square-planar gold(III) up to 1.9 mm/s off, most of all where the measured one is near zero.", "At Zn, a coarser mesh of k-points may change the gradient by up to a quarter, or by 0.04 × 10²¹ V/m² where it is small."]}, "run_times": {"this_property": ["r²SCAN single point with electric field gradients (32 atoms, 243 k-points): 75 s on 4 vCPUs (Intel Xeon).", "r²SCAN single point with electric field gradients on a coarser k-mesh as a check (32 atoms, 100 k-points): 1.9 min on 4 vCPUs (Intel Xeon).", "r²SCAN single point (32 atoms, 243 k-points): 41 s on 16 vCPUs (AMD EPYC).", "Together these used 24 vCPU-minutes."]}}